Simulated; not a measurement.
{"formula": "KCoSbF6", "space_group": "P3", "property": "effective masses", "method": {"name": "r²SCAN+U without spin–orbit coupling or phonons, as the bare bands' conductivity masses, averaged over each edge's carriers at 300 K", "program": "Our DFT code and BoltzTraP2 26.3.1"}, "notes": ["A carrier's mass is the harmonic mean over directions.", "The distance to the next band is the least at one k-point, among the states within 0.1 eV of the edge.", "A density-of-states mass is that of one band with both spins which would hold as many carriers.", "The moments are held in their order, which a real crystal may have lost at 300 K. Another order, even of nearly the same energy, can halve or double a heavy mass.", "Values are capped at 50 mₑ. A heavier mass is only rough, and the interpolation's noise can make it far too light.", "These masses can depend strongly on the U, and with the same U two codes differed by a quarter in one of our tests. Real carriers in such a crystal may hop as small polarons, which are left out.", "Coordinates of k are in the reciprocal axes of the conventional cell.", "The remaining notes are on the crystal's structure and ground state.", "In our tests on five chlorides and bromides, the gap in r²SCAN with a U was up to 1.5 eV too narrow. We have tested no fluoride, whose gap may be several eV too narrow.", "r²SCAN+U can choose the wrong magnetic order, or give one to a crystal that really has none."], "caution": "Some of these results are doubtful; see the notes after them.", "structure": {"cell": {"a": 5.795, "c": 4.605}, "sites": [["K", "1a", 0, 0, 0], ["Co", "1b", "1/3", "2/3", 0.3816], ["Sb", "1c", "2/3", "1/3", 0.4722], ["F", "3d", 0.063, 0.333, 0.5763], ["F", "3d", 0.4445, 0.405, 0.1727]], "relaxed_in": "r²SCAN+U (U = 2.3 eV on Co)", "starting_structure": "a calculated one from the Alexandria database"}, "values": {"electron_mass_mₑ": 16, "electron_masses_by_direction_mₑ": {"in the ab plane": 42, "along c": 7.3}, "electron_density_of_states_mass_mₑ": 8.7, "effective_density_of_conduction_states_at_300_K_per_cm3": 6.4e+20, "conduction_bottom_at": "Γ", "distance_to_the_next_conduction_band_of_its_spin_eV": 0.76, "distance_to_the_conduction_bottom_of_the_other_spin_eV": 0.91, "hole_mass_mₑ": 4.8, "hole_masses_by_direction_mₑ": {"in the ab plane": 3.3, "along c": "over 50"}, "hole_density_of_states_mass_mₑ": 6.6, "effective_density_of_valence_states_at_300_K_per_cm3": 4.3e+20, "valence_top_at": "near k = (0.33, 0.33, 0.39)", "distance_to_the_next_valence_band_of_its_spin_eV": 0.24, "distance_to_the_valence_top_of_the_other_spin_eV": 0.38}, "ground_state": {"method": "r²SCAN+U", "program": "our DFT code", "energy_above_hull_meV_per_atom": 77, "magnetic_order": "ferromagnetic", "kind_of_order_is_decided_in_this_method": false}, "repeats": [{"of": "a calculation of effective masses", "report": ["Carrier masses, on the structure that our DFT code relaxed, by BoltzTraP2 on VASP's bands in r²SCAN+U without spin–orbit coupling, whose gap is 3.58 eV. They are averaged over the carriers in all of a band edge's valleys at 300 K, with one relaxation time. Below, k is in the reciprocal axes of the conventional cell.", "Electrons, whose edge lies at Γ: 35.0 mₑ in the ab plane and 5.36 along c, with a harmonic mean of 12.3. Their density-of-states mass, that of one band with both spins which would hold as many carriers as all their valleys do, is 7.60 mₑ. At the edge's own wavevector, the next band of its spin lies 1.21 eV higher. Among the states within 0.1 eV of the edge, that vertical distance falls to about 0.76 eV. The other spin's edge lies about 0.81 eV higher.", "Holes, whose edge lies at a point near k = (0.33, 0.33, 0.35): 4.12 mₑ in the ab plane and 160 along c, with a harmonic mean of 6.11. Their density-of-states mass, that of one band with both spins which would hold as many carriers as all their valleys do, is 8.37 mₑ. At the edge's own wavevector, the next band of its spin lies 0.25 eV lower. Among the states within 0.1 eV of the edge, that vertical distance falls to about 0.12 eV. The other spin's edge lies about 0.60 eV lower.", "A mass over 50 mₑ is only rough, and the interpolation's noise can make it far too light.", "Each run chooses its own uniform k-mesh, which here has 384 points, so part of any difference from another run may be the mesh's.", "These masses can depend strongly on the U, and with the same U two codes differed by a quarter in one of our tests. Real carriers in such a crystal may hop as small polarons, which are left out.", "VASP can't search for the lowest filling of the d orbitals, so it was started from the one that our DFT code found, and kept that."], "run_times": {"this_calculation": ["Our DFT code, r²SCAN+U single point, 5 runs (9 atoms, spin-polarised): from 9 s (4×4×4 k-mesh, light settings) to 28 s (324 k-points) on 4 vCPUs (Intel Xeon), summing to 72 s.", "Our DFT code, r²SCAN+U search for the lowest filling of the orbitals, 2 runs (9 atoms, 24 k-points, spin-polarised, light settings): 13 s to 3.5 min each on 4 vCPUs (Intel Xeon).", "BoltzTraP2, band interpolation and Boltzmann transport (9 atoms, 3 bands, 329 irreducible k-points): 4 s on 4 vCPUs (Intel Xeon)."]}}], "notes_on_the_results": {"notes": ["Holes, whose edge lies at a point near k = (0.33, 0.33, 0.39): 3.26 mₑ in the ab plane and 60 along c, with a harmonic mean of 4.76. Their density-of-states mass, that of one band with both spins which would hold as many carriers as all their valleys do, is 6.61 mₑ. At the edge's own wavevector, the next band of its spin lies 0.39 eV lower. Among the states within 0.1 eV of the edge, that vertical distance falls to about 0.24 eV. The other spin's edge lies about 0.38 eV lower.", "The remaining notes are on the crystal's structure and ground state.", "The magnetic order is undecided, since the lowest states are too close to rank with confidence.", "The gap depends on the order: in r²SCAN+U and on the same k-points, another state, with opposed spins and no net moment, has a gap that is 0.18 eV wider."], "on_the_method": {"known_error": "We have no test on magnets or on bands as narrow as its electrons' and holes', whose masses depend strongly on the functional and the U, and whose real carriers often hop as small polarons."}}, "run_times": {"this_property": ["Our DFT code, r²SCAN+U single point with band energies, 5 runs (9 atoms, 384 k-points, spin-polarised): from 19 s (bands at 1 k-point) to 66 s (bands at 298 k-points) on 16 vCPUs, summing to 3.3 min.", "BoltzTraP2, band interpolation and Boltzmann transport (9 atoms, 4 bands, 332 irreducible k-points): 7 s on 4 vCPUs (AMD EPYC).", "Together these used 53 vCPU-minutes."]}}